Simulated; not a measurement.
{"formula": "Ti6ZnC", "space_group": "R-3", "property": "magnetic ground state among collinear orders", "method": {"name": "r²SCAN", "program": "dft", "known_error": "On metals with no moment on V to Ni or in an f shell in our tests, it told rightly whether a magnet has a net moment or is an antiferromagnet in 4 of 7, gave moments to 7 of 18 that have no magnetic order, and made weak magnets' moments several times too large. Its competing phases and elements may have used any of our builds. Put on one zero, their energies agreed within 0.13 meV per atom in nine of ten, but about one magnetic run in fifty ended in another state."}, "notes": ["The moments are spins alone, and a site's is that within a sphere whose radius is about 0.4 of its atom's shortest bond."], "caution": "Some of these results are doubtful; see the notes after them.", "structure": {"cell": {"a": 7.79, "c": 7.092}, "sites": [["Ti", "18f", 0.0666, 0.2431, 0.6677], ["Zn", "3a", 0, 0, 0], ["C", "3b", 0, 0, 0.5]], "relaxed_in": "r²SCAN", "starting_structure": "a calculated one from the Alexandria database"}, "values": {"magnetic_order": "ferromagnetic", "kind_of_order_is_decided_in_this_method": false, "net_moment_μB_per_formula_unit": 1.42, "magnetisation_T": 0.13, "site_moments_μB": {"Ti": 0.12}, "spin_polarisation_at_fermi_level_percent": -14, "list_of_orders": [{"order": "parallel spins", "energy_meV_per_magnetic_atom": 0}, {"order": "no moments", "energy_meV_per_magnetic_atom": 3.3}]}, "ground_state": {"method": "r²SCAN", "program": "dft", "energy_above_hull_meV_per_atom": 100}, "notes_on_the_results": {"notes": ["By their coarse meshes of k-points, the list's energies can be several meV off.", "The polarisation is averaged over about 0.1 eV, and is negative since it favours the minority spin.", "The magnetic order is undecided, since the lowest states are too close to rank with confidence. One of them has no moments, and the values are for another. DFT often gives a metal weak moments that the real one lacks, so this one's may not be real.", "This is the lowest state found from seven collinear starts. The list's distances and energies, per Ti, are from rougher runs with fewer k-points, on the structure relaxed from parallel spins. With the two compared states relaxed and with the full k-points, the best other state lies 2.3 meV per Ti higher."]}}